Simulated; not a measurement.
{"formula": "Sc2MgPd", "space_group": "P4/mmm", "property": "optical response and colour of a metal", "method": {"name": "r²SCAN", "program": "dft", "known_error": "In our tests on 21 metals, its reflectance near 633 nm missed the measured one by 4 percentage points in the median, but by 19 to 28 in copper, TiN and AuAl₂, and in an earlier test by 38 in VN."}, "notes": ["The spectrum is that of independent particles, without local fields or spin–orbit coupling. The free electrons' damping isn't calculated, but taken as 0.1 eV. The transitions between bands are smeared by 0.1 eV, and their lifetimes, which would smooth peaks and dips, are left out.", "A reflectance is a flat surface's at normal incidence, and the colour is that of its mirror reflection in daylight. They and ε are means over polarisations. The film is free-standing and has that mean ε, and the sunlight is AM1.5G. The sphere is far smaller than the wavelength, and a value for a range is a mean over photon energy.", "The lowest plasmon is taken as the first energy at which ε₁ rises through zero with an ε₂ under 2, or under 5 if that zero is sharp. The strongest peak of energy loss can lie far higher. Over 8 eV ε₁ often grazes zero, so the plasmon can be many eV wide, and another zero could have counted. Its energy hasn't been tested against measurement."], "structure": {"cell": {"a": 3.387, "c": 7.139}, "sites": [["Sc", "2g", 0, 0, 0.2818], ["Mg", "1c", 0.5, 0.5, 0], ["Pd", "1d", 0.5, 0.5, 0.5]], "relaxed_in": "r²SCAN", "starting_structure": "a calculated one from the Alexandria database"}, "values": {"unscreened_plasma_energy_of_free_electrons_eV": 4.21, "least_unscreened_plasma_energy_over_polarisations_eV": 3.62, "polarisation_of_plasmon_and_onset": "across c", "lowest_plasmon_eV": 11.65, "interband_onset_eV": null, "reflectance_percent": {"450 nm": 42, "550 nm": 50, "633 nm": 56, "650 nm": 57}, "permittivity_at_633_nm": {"ε1": -5.5, "ε2": 12}, "interband_ε2": {"0.5 eV": 92, "0.75 eV": 33, "1 eV": 21, "1.25 eV": 17, "1.5 eV": 16, "2 eV": 12, "3 eV": 6.8, "5 eV": 11}, "plasmonic_quality_−ε1/ε2_at_633_nm": 0.44, "colour_CIELAB": {"L*": 76, "a*": 2, "b*": 9, "C*": 9}, "sunlight_absorbed_by_an_opaque_piece_percent": 41, "daylight_through_a_10_nm_film_percent": 40, "width_of_hyperbolic_range_eV": 0.0, "absorption_of_a_small_sphere_in_water_um2_per_um3": {"400 to 700 nm": 28, "700 to 1350 nm": 7.5}, "mean_interband_ε2_from_800_to_2500_nm": 28}, "ground_state": {"method": "r²SCAN", "program": "dft", "energy_above_hull_meV_per_atom": 31, "magnetic_order": "none"}, "notes_on_the_results": {"notes": ["The free electrons' plasma energy is 4.21 eV (4.5 across c and 3.6 along c). The plasmon is given for light polarised across c, where the crystal conducts best. That polarisation's ε₁ first rises through zero at 2.57 eV, but with an ε₂ of 7.7 that is too damped to count as a plasmon. The lowest zero that is sharp, or has little loss, is the plasmon at 11.65 eV.", "Up to 8 eV, the mean ε₂ of the transitions between bands has a local peak of 11 at 5.1 eV. For light polarised across c, the ε₂ of the transitions between bands is already over 1 at 0.3 eV, the lowest energy that is looked at, so no onset is given. A clear window, in which it stays under 1 just above the plasmon, is looked for only where the plasmon lies under 5 eV.", "At 633 nm, depending on the polarisation, it reflects 54% across c and 60% along c, a contrast of 6 points.", "Between 0.5 and 5 eV, a small sphere of it in water absorbs with its most prominent peak at 4.73 eV, where its cross-section for each volume is 50 μm² per μm³ and ε is −0.04 + 7.7i for the polarisation that absorbs most. The sphere's plasmon needs ε₁ near −3.5 and a small ε₂.", "From 2.58 eV to 2.86 eV, ε₁ is negative for one polarisation and positive for another, and that is the widest of several such stretches. But to count as hyperbolic it has to be larger in size than ε₂ in both, and no such range is 0.05 eV wide. Within that stretch it comes nearest at 2.68 eV, where ε is 0.53 + 8.3i across c and −4.2 + 6.3i along c."]}, "run_times": {"this_property": ["r²SCAN single point with independent-particle optics (4 atoms, 726 k-points, 363-point k-mesh for the optics, 67 bands, k·p interpolation between the k-points): 29 s on 4 vCPUs (AMD EPYC)."]}}